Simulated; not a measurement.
{"formula": "Sc2Ni7", "space_group": "P6_3/mmc", "property": "relaxed structure and formation energy", "method": {"name": "r²SCAN", "program": "dft", "known_error": "On magnetic metals in our tests, it missed measured formation enthalpies by 0.08 eV per atom and volumes by 2% on average. Its competing phases and elements may have used any of our builds. Put on one zero, their energies agreed within 0.13 meV per atom in nine of ten, but about one magnetic run in fifty ended in another state."}, "notes": ["A learned potential took the relaxation's first steps, and DFT finished it. No distortion of lower symmetry was looked for, except any that an order of spins or orbitals brings, so the crystal may be unstable against one.", "The hull is built from a list of measured and predicted phases of these elements, in the same method. Most of those were relaxed by a learned potential and then loosely by DFT, which in a few left the potential's cell as it was.", "In our tests the cohesive energies of 22 transition metals missed by 0.4 eV per atom on average, and a compound carries its elements' errors in proportion.", "The states at the Fermi level are averaged over about 0.1 eV.", "A label such as Sc1 counts that element's sites, in the structure's order.", "The formation energy is relative to hcp Sc (ferromagnetic in r²SCAN, unlike the real metal; the moments lower that metal by about 40 meV per Sc atom) and ferromagnetic fcc Ni."], "caution": "Some of these results are doubtful; see the notes after them.", "values": {"formation_energy_eV_per_atom": -0.358, "energy_above_hull_meV_per_atom": 3, "cohesive_energy_eV_per_atom": 4.87, "band_gap_eV": 0.0, "states_at_fermi_level_per_eV_per_atom": 0.79, "unenhanced_sommerfeld_coefficient_mJ_per_K2_per_mol_of_atoms": 1.86, "density_g_per_cm3": 7.24, "volume_Å3_per_atom": 12.75, "magnetic_order": "ferromagnetic", "kind_of_order_is_decided_in_this_method": false, "net_moment_μB_per_formula_unit": 1.8, "dimensions_of_bonding": 3, "is_polar": false, "nearest_neighbours_Å": {"Ni–Ni": 2.36, "Sc–Ni": 2.7}, "neighbours": {"Sc1": "12 Ni (6 at 2.70, 3 at 2.82 and 3 at 2.97 Å) and 4 Sc (3 at 3.06 and 1 at 3.43 Å)", "Sc2": "18 Ni (6 at 2.75, 6 at 2.96 and 6 at 3.20 Å) and 2 Sc at 3.43 and 3.55 Å", "Ni1": "6 Ni at 2.40 Å and 6 Sc at 2.82 Å [icosahedron]", "Ni2 and Ni3": "9 Ni (6 at 2.38 to 2.40 and 3 at 2.74 Å) and 3 Sc at 2.75 Å", "Ni4": "8 Ni (4 at 2.37, 2 at 2.39 and 2 at 2.40 Å) and 4 Sc at 2.96 Å [icosahedron]", "Ni5": "7 Ni at 2.36 to 2.40 Å and 5 Sc (2 at 2.70, 1 at 2.97 and 2 at 3.20 Å) [icosahedron]"}, "lowest_mixture_of_other_formulas": [{"formula": "ScNi4", "space_group": "C2/m", "share_of_atoms": 0.556, "formation_energy_eV_per_atom": -0.329, "structure_is_by_analogy": true}, {"formula": "ScNi3", "space_group": "R-3m", "share_of_atoms": 0.444, "formation_energy_eV_per_atom": -0.401, "structure_is_by_analogy": true}], "energy_above_that_mixture_meV_per_atom": 3}, "structure": {"cell": {"a": 4.747, "c": 23.529}, "sites": [["Sc", "4f", "1/3", "2/3", 0.0288], ["Sc", "4f", "1/3", "2/3", 0.1746], ["Ni", "2a", 0, 0, 0], ["Ni", "4e", 0, 0, 0.1664], ["Ni", "4f", "1/3", "2/3", 0.6665], ["Ni", "6h", 0.8334, 0.6668, 0.25], ["Ni", "12k", 0.1679, 0.3358, 0.5834]], "relaxed_in": "r²SCAN", "before_relaxation": {"source": "a calculated one from the Materials Project", "space_group": "P6_3/mmc", "cell": {"a": 4.771, "c": 23.661}, "sites": [["Sc", "4f", "1/3", "2/3", 0.029], ["Sc", "4f", "1/3", "2/3", 0.1742], ["Ni", "2a", 0, 0, 0], ["Ni", "4e", 0, 0, 0.1664], ["Ni", "4f", "1/3", "2/3", 0.6666], ["Ni", "6h", 0.8334, 0.6668, 0.25], ["Ni", "12k", 0.1679, 0.3358, 0.5833]]}}, "notes_on_the_results": {"notes": ["Another structure of this formula, one from our own calculations in space group C2/c, lies 2 meV per atom below the crystal, which counts as a tie, and its volume is about 2% smaller.", "The relaxed crystal is itself among the listed phases, one from the Materials Project, and the Materials Project or the COD lists a sample in its space group.", "The magnetic order is undecided, since the lowest states are too close to rank with confidence. DFT often gives a metal weak moments that the real one lacks, so this one's may not be real."]}, "run_times": {"relaxation_and_ground_state": ["The learned potential PET-OMat, first guess at the structure, which DFT may not use (36 atoms): 11 s on 4 vCPUs (AMD EPYC).", "r²SCAN single point (36 atoms, 25 k-points, spin-polarised): 36 s on 4 vCPUs (AMD EPYC).", "r²SCAN single point, 84 runs: from 18 s (36 atoms, 162 k-points, light settings) to 4.9 min (36 atoms, 162 k-points, spin-polarised, light settings) on 16 vCPUs, summing to 3.1 h.", "r²SCAN relaxation (36 atoms, 128 k-points, spin-polarised, 5 steps): 97 s on 16 vCPUs (AMD EPYC).", "r²SCAN single point, 2 runs (36 atoms, 162 k-points, spin-polarised, light settings): 25 to 35 min each on 16 vCPUs (AMD EPYC).", "r²SCAN single point with band energies (36 atoms, 484 k-points, bands at 66 k-points, spin-polarised): 2.9 min on 16 vCPUs (AMD EPYC).", "Together these used 67 vCPU-hours."]}}